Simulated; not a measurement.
{"formula": "Sr2Ni3Si2", "space_group": "Pmma", "property": "plasma frequency and Fermi velocity", "method": {"name": "r²SCAN", "program": "The DFT code and BoltzTraP2 26.3.1", "known_error": "In our tests on 28 metals, its plasma frequencies missed the measured ones by 13% in the median and were mostly too high, most of all in the magnets Fe and FeSn, at 1.7 and 2.6 times the measured."}, "notes": ["BoltzTraP2 interpolated the bands from 340 irreducible k-points. The sums over the Fermi surface are at 300 K, without spin–orbit coupling. The plasma frequency is Drude's, unscreened. All electrons are taken to have one mean free path λ, which isn't calculated. Correlations that make electrons heavier are left out."], "values": {"plasma_frequency_eV": 2.73, "rms_fermi_velocity_1e5_m_per_s": 2.9, "resistivity_times_mean_free_path_1e-16_ohm_m2": 21.4, "lowest_plasma_frequency_eV": 1.04, "highest_plasma_frequency_eV": 3.81, "resistivity_times_mean_free_path_along_best_axis_1e-16_ohm_m2": 11.5, "resistivity_times_mean_free_path_along_worst_axis_1e-16_ohm_m2": 90.2}, "structure": {"cell": {"a": 9.315, "b": 3.935, "c": 7.251}, "sites": [["Sr", "2a", 0, 0, 0], ["Sr", "2f", 0.25, 0.5, 0.3165], ["Ni", "2e", 0.25, 0, 0.6682], ["Ni", "4j", 0.0727, 0.5, 0.6414], ["Si", "2c", 0, 0, 0.5], ["Si", "2f", 0.25, 0.5, 0.853]], "relaxed_in": "r²SCAN", "starting_structure": "a calculated one, made by putting other elements into a structure from the Materials Project or the Crystallography Open Database and relaxing it with the learned potential PET-OMat"}, "ground_state": {"method": "r²SCAN", "program": "dft", "energy_above_hull_meV_per_atom": 63, "magnetic_order": "none"}, "notes_on_the_results": {"notes": ["The plasma frequency is 3.81 eV along b, 2.59 along a and 1.04 along c, with a root mean square of 2.73. On their own k-mesh, these sums have 0.64 states per eV and atom at the Fermi level.", "The resistivity times λ is 11.5 × 10⁻¹⁶ Ω m² along b, 23.9 along a and 90.2 along c, with a harmonic mean of 21.4."]}, "run_times": {"this_property": ["r²SCAN single point with band energies, 5 runs (14 atoms, 168 k-points): from 11 s (bands at 60 k-points) to 26 s (bands at 320 k-points) on 16 vCPUs (AMD EPYC), summing to 99 s.", "BoltzTraP2, band interpolation and Boltzmann transport, 3 runs (14 atoms, 8 bands): from 3 s (60 irreducible k-points) to 5 s (340 irreducible k-points) on 4 vCPUs (AMD EPYC), summing to 11 s.", "Together these used 27 vCPU-minutes."]}}